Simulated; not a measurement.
{"formula": "MgZrTi", "space_group": "Cmcm", "property": "magnetic moments under pressure", "method": {"name": "r²SCAN, from cells of slightly less and more volume with the shape and atoms relaxed, at 0 K", "program": "dft", "known_error": "In our tests of r²SCAN on three strongly magnetic metals, the net moment's fall with pressure was within 12% of the measured one in two of them, but three times too small in YFe₂, and in 29 crystals whose d ln m/d ln V was 1 or more, another meta-GGA found no magnetic order in half, and typically differed by a factor of two in the rest."}, "caution": "The crystal's structure or ground state is in some doubt; see the notes after the results.", "values": {"log_moment_slope_with_log_volume": 1.27, "hydrostatic_bulk_modulus_GPa": 68.7}, "structure": {"cell": {"a": 4.137, "b": 14.465, "c": 4.25}, "sites": [["Mg", "4c", 0, 0.2492, 0.25], ["Zr", "4c", 0, 0.9241, 0.25], ["Ti", "4c", 0, 0.5715, 0.25]], "relaxed_in": "r²SCAN", "starting_structure": "a calculated one from the Alexandria database"}, "ground_state": {"method": "r²SCAN", "program": "dft", "energy_above_hull_meV_per_atom": 53, "magnetic_order": "antiferromagnetic"}, "notes_on_the_results": {"notes": ["With 2% less and more volume (steps of 0.02 in ln V), and the shape and atoms relaxed, in the same magnetic order, the pressure changes by +1.42 and −1.32 GPa, which is a bulk modulus of 68.7 GPa. Each 1% of volume changes a by 0.29%, b by 0.39% and c by 0.31%.", "The integral of the spin density's size, which is 0.35 μB per atom, changes by −2.55% when squeezed and by +2.54% when stretched, so d ln m/d ln V is 1.27.", "The remaining notes are on the crystal's structure and ground state.", "Only some starts reach its moments, and DFT often gives such a metal moments that the real one lacks, so this one's may not be real."]}, "run_times": {"this_property": ["r²SCAN relaxation in a fixed cell, 9 runs (12 atoms, 336 k-points, spin-polarised): from 39 s to 75 s (both of those: 3 steps) on 16 vCPUs (Intel Xeon), summing to 7.7 min."]}}